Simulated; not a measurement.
{"formula": "ScHCl", "space_group": "R-3m", "property": "band gap", "method": {"name": "HSE06, without phonons or spin–orbit coupling", "program": "dft", "known_error": "In our tests HSE06 closed several narrow gaps, of up to 0.3 eV, and an optical one of 0.75 eV. A zero can also be false where the real crystal has a lower symmetry."}, "notes": ["The calculation keeps the crystal's symmetry, so it could miss a gap that needs orbitals or charges to order, or atoms to pair."], "values": {"band_gap_eV": 0.0}, "structure": {"cell": {"a": 3.474, "c": 26.338}, "sites": [["Sc", "6c", 0, 0, 0.119], ["H", "6c", 0, 0, 0.195], ["Cl", "6c", 0, 0, 0.3912]], "relaxed_in": "r²SCAN+rVV10", "starting_structure": "a calculated one from the Materials Project"}, "ground_state": {"method": "r²SCAN+rVV10", "program": "dft", "energy_above_hull_meV_per_atom": 0, "band_gap_eV": 0.0, "magnetic_order": "none"}, "notes_on_the_results": {"notes": ["The valence and conduction bands overlap, by at least 0.37 eV."]}, "run_times": {"this_property": ["HSE06 single point with band energies (6 atoms, 169 k-points, bands at 6 k-points): 46 s on 16 vCPUs (AMD EPYC)."]}}